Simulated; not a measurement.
{"formula": "BiCu3Se3", "space_group": "R-3", "property": "spin–orbit splittings at the band edges", "method": {"name": "r²SCAN with spin–orbit coupling", "program": "dft", "known_error": "In our tests on 11 semiconductors with no atom heavier than tellurium, r²SCAN's split-off energies were typically 5% under the measured ones (in Carrier and Wei, arXiv:cond-mat/0403409), while its gaps are usually too narrow, and its spin splittings have had only one test against measurement (Sakano et al., arXiv:1205.3005)."}, "notes": ["The bands, and so the gap, were made self-consistent with spin–orbit coupling, with no atom moved.", "The crystal has an inversion, which with time reversal keeps every level twofold, so no band's spins are split.", "Coordinates of k are in the reciprocal axes of the conventional cell.", "The remaining notes are on the crystal's structure and ground state.", "The ground state's two gaps alone don't show whether spin–orbit coupling has inverted the bands.", "r²SCAN puts Cu's and Ag's filled d levels too high, so such a compound's gap is typically 0.6 to 1.1 eV too narrow, and can close.", "With spin–orbit coupling a gap in r²SCAN is usually too narrow, unless the bands are inverted, so it needn't be nearer the real one than the gap without."], "caution": "Some of these results are doubtful; see the notes after them.", "values": {"r²SCAN_gap_without_the_coupling_eV": 0.82, "r²SCAN_gap_with_the_coupling_eV": 0.34, "valence_top_at": "near k = (0.15, −0.08, 0.85)", "conduction_bottom_at": "near k = (0, 0, 0.75)", "valence_spin_splitting_meV": 0, "valence_spin_splitting_coefficient_α_eV_Å": 0, "conduction_spin_splitting_meV": 0, "conduction_spin_splitting_coefficient_α_eV_Å": 0}, "structure": {"cell": {"a": 7.018, "c": 20.697}, "sites": [["Bi", "6c", 0, 0, 0.1538], ["Cu", "18f", 0.0098, 0.2996, 0.9612], ["Se", "18f", 0.0052, 0.3554, 0.0803]], "relaxed_in": "r²SCAN", "starting_structure": "a calculated one from the Alexandria database"}, "ground_state": {"method": "r²SCAN", "program": "dft", "energy_above_hull_meV_per_atom": 67, "magnetic_order": "none"}, "notes_on_the_results": {"notes": ["In so narrow a gap the coupling may have inverted the bands, which this calculation doesn't check.", "Without the coupling, neither edge is a threefold level that lies clear of the other bands, so no split-off energy is given.", "The remaining notes are on the crystal's structure and ground state.", "Another structure of this formula, one built by analogy in space group P2_12_12_1, lies 17 meV per atom below the crystal."]}, "run_times": {"this_property": ["r²SCAN+SOC single point with band energies (14 atoms, 4×4×4 k-mesh, with a search for the band edges over many further k-points): 16 s on 16 vCPUs (AMD EPYC)."]}}